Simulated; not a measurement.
{"formula": "Ta2RhIrSn2", "space_group": "Pm", "property": "relaxed structure and formation energy", "method": {"name": "r²SCAN", "program": "dft", "known_error": "On alloys and other crystals with few anions or none in our tests, it missed measured formation enthalpies by 0.05 eV per atom and volumes by 1.5% on average. Its competing phases and elements may have used any of our builds. Put on one zero, their energies agreed within 0.13 meV per atom in nine of ten, but about one magnetic run in fifty ended in another state."}, "notes": ["A learned potential took the relaxation's first steps, and DFT finished it. No distortion of lower symmetry was looked for, except any that an order of spins or orbitals brings, so the crystal may be unstable against one.", "The values with spin–orbit coupling rest on a further run, with no atom moved. All the others leave it out.", "The hull is built from a list of measured and predicted phases of these elements, in the same method. Most of those were relaxed by a learned potential and then loosely by DFT, which in a few left the potential's cell as it was.", "In our tests the cohesive energies of 22 transition metals missed by 0.4 eV per atom on average, and a compound carries its elements' errors in proportion.", "A label such as Ta1 counts that element's sites, in the structure's order.", "The formation energy is relative to bcc Ta, fcc Rh, fcc Ir and grey Sn.", "Our list of phases has no other structure of this formula, so none was compared.", "In an intermetallic compound, boride, carbide or silicide of a transition metal, the gap in r²SCAN can be too wide as well as too narrow."], "structure": {"cell": {"a": 7.563, "b": 4.367, "c": 14.48, "beta": 100.03}, "sites": [["Ta", "1a", 0, 0, 0], ["Ta", "1a", 0.2492, 0, 0.7493], ["Ta", "1a", 0.4987, 0, 0.4987], ["Ta", "1a", 0.7495, 0, 0.2492], ["Ta", "1b", 0.0013, 0.5, 0.4998], ["Ta", "1b", 0.2507, 0.5, 0.2499], ["Ta", "1b", 0.5007, 0.5, 1], ["Ta", "1b", 0.7512, 0.5, 0.7497], ["Rh", "1a", 0.0626, 0, 0.1875], ["Rh", "1a", 0.5628, 0, 0.6868], ["Rh", "1a", 0.8124, 0, 0.4366], ["Rh", "1b", 0.563, 0.5, 0.1875], ["Ir", "1a", 0.3128, 0, 0.9373], ["Ir", "1b", 0.0624, 0.5, 0.6868], ["Ir", "1b", 0.3124, 0.5, 0.4366], ["Ir", "1b", 0.8128, 0.5, 0.9373], ["Sn", "1a", 0.1213, 0, 0.3734], ["Sn", "1a", 0.3756, 0, 0.1264], ["Sn", "1a", 0.6244, 0, 0.873], ["Sn", "1a", 0.8712, 0, 0.6229], ["Sn", "1b", 0.1256, 0.5, 0.8748], ["Sn", "1b", 0.3788, 0.5, 0.6255], ["Sn", "1b", 0.6283, 0.5, 0.3742], ["Sn", "1b", 0.876, 0.5, 0.1265]], "relaxed_in": "r²SCAN", "before_relaxation": {"source": "a calculated one from the Open Quantum Materials Database", "space_group": "Pm", "cell": {"a": 7.606, "b": 4.391, "c": 14.562, "beta": 100.01}, "sites": [["Ta", "1a", 0, 0, 0], ["Ta", "1a", 0.2491, 0, 0.7496], ["Ta", "1a", 0.4987, 0, 0.499], ["Ta", "1a", 0.7497, 0, 0.2495], ["Ta", "1b", 0.0015, 0.5, 0.5001], ["Ta", "1b", 0.2507, 0.5, 0.2502], ["Ta", "1b", 0.5005, 0.5, 0.9999], ["Ta", "1b", 0.7513, 0.5, 0.75], ["Rh", "1a", 0.0626, 0, 0.1876], ["Rh", "1a", 0.5628, 0, 0.6871], ["Rh", "1a", 0.8126, 0, 0.437], ["Rh", "1b", 0.563, 0.5, 0.1877], ["Ir", "1a", 0.3127, 0, 0.9375], ["Ir", "1b", 0.0625, 0.5, 0.6871], ["Ir", "1b", 0.3127, 0.5, 0.437], ["Ir", "1b", 0.8127, 0.5, 0.9374], ["Sn", "1a", 0.1218, 0, 0.3737], ["Sn", "1a", 0.3757, 0, 0.1265], ["Sn", "1a", 0.6245, 0, 0.8733], ["Sn", "1a", 0.8716, 0, 0.6233], ["Sn", "1b", 0.1255, 0.5, 0.875], ["Sn", "1b", 0.3786, 0.5, 0.6257], ["Sn", "1b", 0.6281, 0.5, 0.3744], ["Sn", "1b", 0.8758, 0.5, 0.1264]]}}, "values": {"formation_energy_eV_per_atom": -0.572, "energy_above_hull_meV_per_atom": 0, "cohesive_energy_eV_per_atom": 6.41, "band_gap_eV": 1.17, "gap_is_direct": true, "least_direct_gap_eV": 1.17, "density_g_per_cm3": 12.62, "volume_Å3_per_atom": 19.62, "magnetic_order": "none", "formation_energy_with_spin_orbit_eV_per_atom": -0.574, "band_gap_with_spin_orbit_eV": 1.14, "least_direct_gap_with_spin_orbit_eV": 1.14, "dimensions_of_bonding": 3, "is_polar": true, "nearest_neighbours_Å": {"Rh–Sn": 2.65, "Ta–Ir": 2.66, "Ir–Sn": 2.67, "Ta–Rh": 2.67}, "neighbours": {"Ta1, Ta2 and Ta7": "1 Rh at 2.67 to 2.68 Å, 3 Ir at 2.67 to 2.68 Å and 6 Sn at 3.08 to 3.11 Å", "Ta3, Ta5 and Ta8": "2 Ir at 2.67 Å, 2 Rh at 2.68 Å and 6 Sn at 3.07 to 3.11 Å", "Ta4": "4 Rh at 2.67 Å and 6 Sn (1 at 3.06, 3 at 3.07 and 2 at 3.08 Å)", "Ta6": "1 Ir at 2.66 Å, 3 Rh (1 at 2.67 and 2 at 2.68 Å) and 6 Sn at 3.07 to 3.10 Å", "Rh1, Rh2, Rh3 and Rh4": "4 Sn at 2.65 to 2.67 Å and 4 Ta at 2.67 to 2.68 Å", "Ir1, Ir2, Ir3 and Ir4": "4 Sn at 2.67 to 2.70 Å and 4 Ta at 2.66 to 2.68 Å", "Sn1, Sn4 and Sn6": "2 Rh at 2.65 to 2.66 Å, 2 Ir at 2.69 Å and 6 Ta at 3.06 to 3.11 Å", "Sn2, Sn7 and Sn8": "3 Rh at 2.66 to 2.67 Å, 1 Ir at 2.70 Å and 6 Ta at 3.07 to 3.10 Å", "Sn3": "1 Rh at 2.65 Å, 3 Ir at 2.68 Å and 6 Ta (3 at 3.08 and 3 at 3.10 Å)", "Sn5": "4 Ir (2 at 2.67 and 2 at 2.68 Å) and 6 Ta (1 at 3.08 and 5 at 3.09 Å)"}, "lowest_mixture_of_other_formulas": [{"formula": "TaIrSn", "space_group": "F-43m", "share_of_atoms": 0.5, "formation_energy_eV_per_atom": -0.62, "structure_is_by_analogy": true}, {"formula": "TaRhSn", "space_group": "F-43m", "share_of_atoms": 0.5, "formation_energy_eV_per_atom": -0.524, "structure_is_from": "the Materials Project"}], "energy_above_that_mixture_meV_per_atom": 0}, "notes_on_the_results": {"notes": ["No moments survive from a start with parallel spins.", "The band gap is direct, at Γ."]}, "run_times": {"relaxation_and_ground_state": ["The learned potential PET-MAD, first guess at the structure, which DFT may not use (24 atoms): 12 s on 4 vCPUs (Intel Xeon).", "r²SCAN single point, 2 runs (24 atoms): 25 s (80 k-points) and 50 s (24 k-points, spin-polarised) on 16 vCPUs (Intel Xeon).", "r²SCAN single point (24 atoms, 12 k-points): 10 s on 4 vCPUs (AMD EPYC).", "r²SCAN relaxation (24 atoms, 24 k-points, 5 steps): 31 s on 16 vCPUs (Intel Xeon).", "r²SCAN single point with band energies, 2 runs (24 atoms, 24 k-points): 26 s (bands at 30 k-points) and 34 s (bands at 72 k-points) on 16 vCPUs.", "r²SCAN+SOC single point with band energies (24 atoms, 12 k-points, bands at 10 k-points): 38 s on 16 vCPUs (Intel Xeon).", "Together these used 56 vCPU-minutes."]}}